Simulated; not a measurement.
{"formula": "C13H11Cl2N2Sb", "space_group": "P2_1/m", "property": "orbital make-up of the electronic states", "method": {"name": "r²SCAN+rVV10, with Löwdin's projections of the states", "program": "our DFT code", "known_error": "In our tests on 61 crystals, our DFT code and VASP agreed within 0.05 eV on a centre and 1 point on a share nine times in ten, but another choice of orbitals often changes a share by 10 to 60% of itself, and typically moves a centre by 0.1 eV, or by 0.3 for an early metal's d and 0.7 for a metal's p."}, "notes": ["Our DFT code projects the states on free atoms' orbitals, made orthogonal by Löwdin's method, and our own script averages over energy, so counts and shares are approximate.", "A shell's centre is the mean energy of the middle 80% of its filled states, over all its element's atoms, and its marks are the means around their 10% and 90% points. Its count includes its share of the bonds, so a formally empty shell has one too.", "Energies are from the valence-band top, and states are counted down to −12 eV, or −17 for Sb 5s. A shell may have gaps between its marks, so its centre is a mean and needn't be a level. Weight in a distant band can pull a mark far out, and the centre too.", "The shares of the highest filled and the lowest empty state are means over any states that are degenerate with them. Those within 0.3 eV can differ, since a flatter band nearby can outweigh that state.", "The rest of the states lies in shells that aren't named, such as most elements' outer s, or in no orbital, as between the atoms.", "These states are calculated without spin–orbit coupling, which would split Sb 5p.", "The remaining notes are on the crystal's structure and ground state.", "In a crystal of molecules, the gap in r²SCAN+rVV10 was typically 35 to 45% narrower than by G₀W₀ in our tests."], "caution": "Some of these results are doubtful; see the notes after them.", "values": {"filled_shells": {"N 2p": {"electrons_per_atom": 3.5, "centre_eV": -5.37, "lower_mark_eV": -10.5, "upper_mark_eV": -1.9}, "H 1s": {"electrons_per_atom": 0.7, "centre_eV": -5.73, "lower_mark_eV": -9.6, "upper_mark_eV": -3.5}, "C 2p": {"electrons_per_atom": 2.8, "centre_eV": -5.22, "lower_mark_eV": -9.6, "upper_mark_eV": -1.7}, "Sb 5s": {"electrons_per_atom": 1.8, "centre_eV": -6.71, "lower_mark_eV": -11.8, "upper_mark_eV": -0.1}, "Sb 5p": {"electrons_per_atom": 1.9, "centre_eV": -2.63, "lower_mark_eV": -5.6, "upper_mark_eV": -0.1}, "Cl 3p": {"electrons_per_atom": 5.6, "centre_eV": -1.47, "lower_mark_eV": -3.0, "upper_mark_eV": -0.7}}, "shares_within_0.3_eV_of_the_valence_band_top_percent": {"Cl 3p": 42, "Sb 5p": 18, "Sb 5s": 17, "C 2p": 11, "N 2p": 7, "H 1s": 1, "the rest": 3}, "shares_within_0.3_eV_of_the_conduction_band_bottom_percent": {"C 2p": 72, "N 2p": 23, "the rest": 4}, "shares_of_the_highest_filled_state_percent": {"Cl 3p": 42, "Sb 5p": 19, "Sb 5s": 18, "C 2p": 11, "N 2p": 6, "H 1s": 1, "the rest": 4}, "shares_of_the_lowest_empty_state_percent": {"C 2p": 65, "N 2p": 28, "Sb 5s": 1, "Sb 5p": 1, "the rest": 5}}, "structure": {"cell": {"a": 5.364, "b": 15.98, "c": 7.607, "beta": 96.16}, "sites": [["N", "4f", 0.1335, 0.1648, 0.1403], ["H", "2e", 0.1674, 0.25, 0.6466], ["H", "4f", 0.0087, 0.5333, 0.2436], ["H", "4f", 0.0302, 0.6941, 0.2196], ["H", "4f", 0.2815, 0.0525, 0.0701], ["H", "4f", 0.3066, 0.5383, 0.5891], ["H", "4f", 0.4905, 0.6726, 0.4951], ["C", "2e", 0.084, 0.25, 0.7711], ["C", "4f", 0.0082, 0.5342, 0.7554], ["C", "4f", 0.0287, 0.7053, 0.765], ["C", "4f", 0.146, 0.0818, 0.1465], ["C", "4f", 0.1807, 0.5739, 0.663], ["C", "4f", 0.194, 0.6617, 0.6646], ["C", "4f", 0.366, 0.7075, 0.5713], ["Sb", "2e", 0.3882, 0.25, 0.9771], ["Cl", "4f", 0.4736, 0.6088, 0.1736]], "relaxed_in": "r²SCAN+rVV10", "starting_structure": "a measured one from the Crystallography Open Database"}, "ground_state": {"method": "r²SCAN+rVV10", "program": "our DFT code", "energy_above_hull_meV_per_atom": 206, "magnetic_order": "none"}, "notes_on_the_results": {"notes": ["What a shell has below the lowest energy that is counted, as in the 2s bands of N, O and F, is left out, so its count can be short. That limit may run through a band here, so the marks and centres of N 2p may depend on it."]}, "run_times": {"this_property": ["Our DFT code, r²SCAN+rVV10 single point with density of states (58 atoms, 60 k-points, 352-point k-mesh for the density of states): 2.1 min on 16 vCPUs (AMD EPYC)."]}}